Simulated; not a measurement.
{"material": "amorphous Zn₇₇Ga₂₃ oxide", "family": "amorphous oxide semiconductors", "design": {"base": "Zn", "second": "Ga", "second_percent": 23, "third": null, "third_percent": 0, "fourth": null, "fourth_percent": 0}, "nominal_atomic_percent": {"Ga": 10.87, "O": 52.72, "Zn": 36.41}, "method": "One cell of this glass, which learned potentials quenched from the melt and DFT then relaxed. One cell's values scatter about the glass's. Springs kept the hot anions from pairing. So fast a quench leaves more disorder than a real glass has, and the composition may really crystallise or unmix. VASP then calculated the cells in r²SCAN+rVV10 at one k-point, without spin. A cell counts as relaxed if no force is over 0.15 eV/Å. A learned potential proposes how the ions follow a strain or a field, and directions in which it slides are pinned. That can leave one cell's modulus a fifth too high. The moduli are Voigt's averages, an upper bound. Neighbours are counted within 1.32 times the cation's usual distance to its three nearest anions, and their means are over the cations. The mean bond length averages each kind of bond's median. The formation energy is from the elements' crystals and molecules, whose runs had their own cutoff and k-meshes, with no correction. The electrons' responses are plain r²SCAN's. The spectrum is of independent electrons on a finer mesh, with the empty bands raised by HSE06's shift. Tauc's line is fitted where α is 30,000 to 200,000 per cm, and no gap is given where it ends well below the cells' lowest transitions. The index is at 633 nm, from ε∞ in a finite field, with that spectrum's dispersion.", "check_against_measurements": {"summary": "Against measurements on dense films and bulk glasses of oxides and oxynitrides, this method's mean error, and its root-mean-square error in a change, were: density 1% low and 5% (45 cases); Young's modulus 18% low and 21% (29 cases); index 1% high and 3% (34 cases); dielectric constant κ 3% low and 37% (76 cases); Tauc gap 13% low and 23% (31 cases, and 1 with no value). Over amorphous materials of all sorts, they were 1% high and 2% for 50 bond lengths, and 1% high and 13% for 53 coordination numbers. No formation energy or thermal conductivity was compared.", "properties": {"density": {"bar": "met", "least_change_taken_as_resolved": "12%"}, "Young's modulus": {"bar": "missed, with an error in a change of 21% (23% among films), against a bar of 11% and 64% for predicting no change", "least_change_taken_as_resolved": "26%"}, "refractive index": {"bar": "missed, with an error in a change of 4.1% among films, against a bar of 3.5% and 19% for predicting no change", "least_change_taken_as_resolved": "7%"}, "dielectric constant κ": {"bar": "missed, with an error in a change of 37% (45% among films), against a bar of 15% and 90% for predicting no change", "least_change_taken_as_resolved": "57%"}, "mean bond length": {"bar": "missed, with an error in a change of 2.7% among films, against a bar of 2% and 22% for predicting no change", "least_change_taken_as_resolved": "4%"}, "mean coordination number": {"bar": "missed, with an error in a change of 13% (15% among films), against a bar of 10% and 69% for predicting no change", "least_change_taken_as_resolved": "17%"}}}, "atoms_in_the_cell": {"Ga": 10, "O": 50, "Zn": 35}, "density_g_per_cm3": 5.524, "youngs_modulus_gpa": 91.006, "mean_coordination": 4.111, "mean_bond_length_angstrom": 1.958, "formation_energy_ev_per_atom": -1.668, "bulk_modulus_gpa": 92.416, "shear_modulus_gpa": 34.062, "failures": [], "structure_from_the_learned_potential": {"cubic_cell_side_angstrom": 10.487, "positions_angstrom": {"Ga": [[3.973, 5.055, 7.82], [5.519, 2.817, 9.508], [4.587, 4.325, 4.724], [2.819, 10.299, 1.655], [6.147, 7.628, 8.774], [1.126, 0.329, 9.478], [8.28, 3.442, 6.194], [5.149, 10.017, 4.202], [8.093, 7.873, 3.482], [0.248, 4.179, 0.34]], "O": [[8.529, 3.781, 4.424], [1.733, 3.227, 4.352], [4.726, 3.906, 6.513], [5.057, 6.662, 7.414], [2.501, 6.611, 9.482], [10.083, 7.099, 7.581], [1.852, 8.805, 2.231], [7.915, 7.406, 5.246], [6.001, 5.494, 4.336], [7.304, 1.951, 6.45], [3.597, 4.255, 1.434], [6.674, 7.928, 2.342], [3.585, 9.386, 7.72], [0.118, 5.602, 4.833], [0.179, 0.299, 0.588], [6.88, 6.298, 9.892], [7.887, 5.065, 7.016], [10.032, 2.863, 6.699], [6.571, 4.099, 1.605], [2.044, 7.67, 5.81], [4.307, 0.675, 5.426], [8.628, 6.273, 2.518], [9.81, 1.337, 3.677], [4.704, 1.9, 0.378], [9.908, 5.107, 9.518], [9.737, 9.81, 6.164], [2.816, 10.255, 10.263], [1.377, 3.035, 9.874], [1.898, 10.424, 4.775], [7.375, 3.073, 9.478], [7.431, 8.489, 7.821], [2.15, 4.874, 7.372], [5.423, 1.411, 8.288], [9.438, 9.081, 3.147], [4.633, 2.739, 3.842], [3.318, 5.578, 4.219], [1.105, 5.335, 1.603], [2.264, 1.515, 2.102], [4.695, 4.445, 9.369], [4.424, 8.332, 4.573], [7.613, 0.946, 1.424], [8.971, 0.351, 8.77], [9.71, 3.245, 1.499], [4.411, 6.876, 1.464], [6.97, 10.036, 4.474], [1.479, 1.195, 7.826], [5.34, 8.837, 9.873], [0.787, 9.146, 8.721], [9.077, 8.49, 0.224], [4.509, 10.103, 2.428]], "Zn": [[10.35, 3.07, 4.55], [2.624, 8.459, 9.185], [2.861, 1.654, 4.109], [7.457, 1.346, 8.288], [8.095, 0.506, 3.213], [4.545, 10.462, 9.194], [7.827, 9.252, 6.088], [10.346, 5.671, 2.999], [3.907, 7.994, 6.438], [8.675, 0.006, 0.193], [2.901, 2.676, 0.474], [8.058, 4.912, 8.988], [6.545, 6.197, 6.08], [7.476, 4.751, 3.192], [0.044, 8.91, 1.494], [2.767, 6.1, 0.825], [5.104, 2.836, 2.031], [7.914, 2.791, 0.923], [2.695, 0.185, 6.567], [9.317, 6.246, 6.067], [1.872, 5.665, 5.551], [0.264, 1.664, 2.005], [4.884, 6.836, 3.347], [5.385, 5.368, 0.599], [2.394, 8.586, 4.096], [5.375, 1.987, 6.322], [0.018, 10.187, 4.406], [7.879, 7.124, 0.873], [0.66, 8.557, 6.804], [9.24, 8.554, 8.736], [2.4, 4.3, 2.932], [0.862, 6.088, 8.613], [9.996, 0.957, 7.152], [1.17, 3.196, 7.875], [5.285, 8.703, 1.275]]}}, "structure_relaxed_by_dft": {"cubic_cell_side_angstrom": 10.44, "positions_angstrom": {"Ga": [[3.899, 5.084, 7.841], [5.532, 2.812, 9.463], [4.553, 4.314, 4.707], [2.784, 10.251, 1.655], [6.094, 7.614, 8.735], [1.08, 0.319, 9.44], [8.209, 3.399, 6.156], [5.126, 9.988, 4.189], [8.033, 7.891, 3.482], [0.275, 4.162, 0.323]], "O": [[8.428, 3.695, 4.373], [1.775, 3.226, 4.368], [4.67, 3.915, 6.508], [5.027, 6.646, 7.388], [2.586, 6.518, 9.332], [10.008, 7.065, 7.528], [1.853, 8.719, 2.203], [7.868, 7.385, 5.244], [5.962, 5.487, 4.315], [7.286, 1.864, 6.407], [3.604, 4.214, 1.423], [6.613, 7.899, 2.337], [3.576, 9.344, 7.68], [0.081, 5.458, 4.787], [0.167, 0.303, 0.628], [6.844, 6.273, 9.833], [7.825, 5.029, 6.973], [9.977, 2.871, 6.672], [6.545, 4.094, 1.584], [2.014, 7.595, 5.777], [4.283, 0.678, 5.422], [8.574, 6.271, 2.515], [9.805, 1.359, 3.714], [4.714, 1.851, 0.363], [9.882, 5.094, 9.462], [9.696, 9.761, 6.144], [2.789, 10.217, 10.215], [1.372, 2.972, 9.836], [1.908, 10.342, 4.734], [7.392, 3.05, 9.426], [7.37, 8.534, 7.817], [2.096, 4.824, 7.322], [5.415, 1.41, 8.236], [9.407, 9.063, 3.128], [4.667, 2.712, 3.842], [3.294, 5.576, 4.163], [1.132, 5.334, 1.569], [2.256, 1.527, 2.111], [4.673, 4.418, 9.346], [4.409, 8.295, 4.549], [7.573, 0.998, 1.46], [8.986, 0.352, 8.768], [9.693, 3.308, 1.566], [4.378, 6.868, 1.426], [6.954, 9.986, 4.438], [1.463, 1.175, 7.78], [5.267, 8.811, 9.833], [0.799, 9.055, 8.717], [9.014, 8.456, 0.227], [4.487, 10.109, 2.42]], "Zn": [[10.324, 3.115, 4.56], [2.66, 8.406, 9.159], [2.872, 1.64, 4.096], [7.437, 1.284, 8.256], [8.076, 0.603, 3.26], [4.507, 0.014, 9.155], [7.778, 9.241, 6.078], [10.256, 5.554, 2.937], [3.879, 7.957, 6.397], [8.615, 0.004, 0.244], [2.919, 2.64, 0.464], [8.032, 4.906, 8.935], [6.492, 6.175, 6.06], [7.422, 4.76, 3.184], [0.044, 8.838, 1.483], [2.766, 6.071, 0.778], [5.126, 2.771, 2.024], [7.921, 2.826, 0.926], [2.678, 0.183, 6.537], [9.267, 6.198, 6.011], [1.844, 5.586, 5.493], [0.265, 1.678, 2.029], [4.862, 6.817, 3.303], [5.352, 5.346, 0.601], [2.383, 8.491, 4.064], [5.352, 2.007, 6.291], [0.039, 10.126, 4.383], [7.823, 7.084, 0.872], [0.668, 8.515, 6.786], [9.192, 8.521, 8.692], [2.393, 4.275, 2.899], [0.867, 6.056, 8.511], [9.938, 0.968, 7.089], [1.168, 3.159, 7.833], [5.253, 8.708, 1.274]]}}, "run_times": ["melt and quench on the learned potential PET-MAD-S 1.6 (with VASP's single points, to correct its pressure), 4 runs (95 to 104 atoms): 3,767 to 4,797 s each on 16 vCPUs (AMD EPYC).", "r²SCAN+rVV10 relaxation in VASP, 6 runs (95 to 104 atoms): 701 to 2,367 s each on 16 vCPUs (AMD EPYC, Intel Xeon).", "r²SCAN response to a field in VASP, 4 runs (95 to 104 atoms): 1,989 to 3,618 s each on 16 vCPUs (AMD EPYC, Intel Xeon).", "r²SCAN+rVV10 force constants in VASP, 4 runs (95 to 104 atoms): 1,261 to 2,044 s each on 16 vCPUs (AMD EPYC, Intel Xeon).", "r²SCAN+rVV10 elastic constants in VASP, 6 runs (95 to 104 atoms): 1,855 to 3,720 s each on 16 vCPUs (AMD EPYC).", "HSE06 levels in VASP, 4 runs (95 to 104 atoms): 254 to 369 s each on 16 vCPUs (AMD EPYC, Intel Xeon).", "r²SCAN optical spectrum in VASP, 4 runs (95 to 104 atoms): 1,321 to 3,369 s each on 16 vCPUs (AMD EPYC, Intel Xeon).", "melt and quench on the learned potential PET-MAD-S 1.6, 2 runs (97 to 104 atoms): 2,718 to 3,902 s each on 16 vCPUs (AMD EPYC).", "r²SCAN response to a field in VASP (again, by damped steps, as the Born charges had missed their sum rule), 2 runs (104 atoms): 3,393 to 5,498 s each on 16 vCPUs (AMD EPYC)."]}